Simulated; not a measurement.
{"formula": "CaZrV2O8", "space_group": "I-4m2", "property": "point defect", "of": {"defect": "Ca vacancy"}, "method": {"name": "r²SCAN supercell at one k-point, searched from several starting structures in PBEsol, corrected for its size, and set against HSE06's band edges", "program": "VASP 6.6.1, with our DFT code for the band edges and the permittivity, and pydefect 0.10.1 for the correction"}, "notes": ["Charges from +4 to −2 were calculated, in a supercell of 72 atoms whose images lie 9.9 Å apart. There, at one mean-value k-point, away from Γ, VASP relaxed 50 defect structures with PBEsol, and then, with r²SCAN, the best at each charge that the defect held. A relaxation stops, often at its first step in the second functional, once it is predicted to gain under 4 meV more in the first or 8 meV in the second, and that gain is counted. One that runs out of steps may have up to 50 meV left. The size correction (after Kumagai and Oba) uses a static permittivity of 13 to 21 by axis.", "At a charge of 0 or above, the vacancy's holes can bond the anions around it in many ways. So further starting structures brought those anions together, or moved one towards the empty site. The most promising new structures, if any, were also relaxed in r²SCAN, and count where it finds them clearly lower. A still lower one isn't ruled out.", "Only the nearest neighbours are listed, so longer bonds may be left out. In such a compound of V, HSE06's gap may be too wide as well as too narrow, and the levels' depths err with it. The edges' error also passes into the formation energies of charged states, and of those with a shallow or localised carrier.", "The remaining notes are on the crystal's structure and ground state.", "In our tests on thirteen oxides of pentavalent V, the gap in r²SCAN was from 13% narrower than the measured one to 30% wider, and more often wider."], "structure": {"cell": {"a": 7.011, "c": 6.143}, "sites": [["Ca", "2a", 0, 0, 0], ["Zr", "2c", 0, 0.5, 0.25], ["V", "2b", 0, 0, 0.5], ["V", "2d", 0, 0.5, 0.75], ["O", "8i", 0.1964, 0, 0.6649], ["O", "8i", 0.3219, 0, 0.0612]], "relaxed_in": "r²SCAN", "starting_structure": "a calculated one from the Materials Project"}, "values": {"host_band_gap_eV": 3.98, "stable_charges": [4, 3, 0, -2], "further_charges_may_be_stable": true, "transition_levels": [{"charges": "+4/+3", "above_valence_band_eV": 0.73, "below_conduction_band_eV": 3.25}, {"charges": "+3/0", "above_valence_band_eV": 1.17, "below_conduction_band_eV": 2.81}, {"charges": "0/-2", "above_valence_band_eV": 1.53, "below_conduction_band_eV": 2.45}], "formation_energy_with_fermi_level_at_valence_band_top_eV": {"+4": -0.03, "+3": 0.7, "+2": 1.93, "0": 4.21, "-2": 7.27}, "formation_energy_with_fermi_level_in_mid_gap_eV": 3.29, "growth_for_these_energies": {"favours_the_defect": "most", "chemical_potentials_from_elements_at_0_K_eV": {"Ca": -6.77}, "in_equilibrium_with": ["O₂ gas at 1000 K and 1 bar", "solid ZrV₂O₇ from the Materials Project"]}, "opposite_growth": {"chemical_potentials_from_elements_at_0_K_eV": {"Ca": -5.48}, "in_equilibrium_with": ["solid ZrO₂ from the Materials Project", "solid Ca₂V₂O₇ from the Materials Project", "solid V₆O₁₁ from the Materials Project"], "adds_to_formation_energy_eV": 1.29}, "unpaired_electrons": {"+4": 0, "+3": 1, "0": 0, "-2": 0}, "capture_of_a_carrier": {"charge_before": 3, "captures": "electron", "zero_phonon_line_eV": 2.75, "relaxation_energy_eV": 1.93, "mean_phonon_energy_meV": 44, "huang_rhys_factor": null, "classical_barrier_to_nonradiative_capture_eV": 0.09, "emission_peak_if_radiative_eV": 0.82, "emission_width_at_300_K_eV": 0.82}}, "ground_state": {"method": "r²SCAN", "program": "our DFT code", "energy_above_hull_meV_per_atom": 0, "magnetic_order": "none"}, "notes_on_the_results": {"notes": ["Aligned by the mean electrostatic potential, HSE06's valence-band top lies 0.67 eV below r²SCAN's, and its conduction-band bottom 0.45 eV above r²SCAN's, whose gap is 2.86 eV with the supercell's settings. Unless it is said below, a deep level stays put while those edges move, so its depth changes by that edge's shift.", "The level (+3/0) is where those two charges cross, but the charge +1 may be stable between them, since its electron might trap itself in so polar a crystal, and no distortion that would trap it was calculated. The charge of 0 may not be stable at all, since the state at a charge of +1 may lie lower. The level (0/−2) takes more than one electron at once (negative U), and there the charge −1 lies 0.46 eV higher with its hole self-trapped (and its self-interaction taken out).", "At a charge of −2, its 8 nearest O (at first 2.29 to 2.48 Å away) move about 0.05 Å outwards. At a charge of 0, one O atom nearby moves 1.5 Å, and then has 1 O at 1.46 Å, while 2 other O atoms move 0.8 to 1.3 Å. At a charge of +3, with one unpaired electron and 82% of the atoms' spin on two O, one O atom nearby moves 2.6 Å, into the empty site, and then has 1 O at 1.19 Å, while 3 other O atoms move 1.5 to 2.1 Å towards the site. At a charge of +4, one O atom nearby moves 2.5 Å, into the empty site, and then has 2 O at 1.35 to 1.45 Å, while 3 other O atoms move 1.4 to 2.2 Å towards the site, and 4 atoms have between them formed 3 O–O bonds of 1.35 to 1.47 Å.", "At a charge of +2 it or the atoms near it can rearrange, but the best such structure that was found misses being stable by 0.06 eV where it comes nearest: one O atom nearby moves 2.3 Å, into the empty site, and then has 2 O at 1.38 to 1.50 Å, while one other O atom moves 1.8 Å towards the site.", "At a charge of +3 the defect can capture an electron from the conduction-band bottom, which frees 2.75 eV. The atoms then move, by 9.1 amu^½ Å in mass-weighted distance, and give 1.93 eV to phonons, so the emission peaks at 0.82 eV. Of that relaxation, 0.34 eV is the correction for the cell's size, mostly for the ions' polarisation beyond it. The motion and its forces are only those within the cell. By the forces that set off that motion, the phonons' mean energy is 44 meV, and so the Huang–Rhys factor is 44. That makes the band 0.68 eV wide at half its height in the cold, and 0.82 eV at 300 K. The two states' parabolas cross 0.09 eV up, which is the classical barrier to capture without light. Any error in HSE06's gap passes into these energies. This capture is at the level (+3/+2), 1.23 eV above the valence-band top and 2.75 eV below the conduction-band bottom. That isn't among the levels above, since the state at a charge of +2 misses being stable by 0.06 eV where it comes nearest. In that state, one O atom nearby moves 2.3 Å, into the empty site, and then has 2 O at 1.38 to 1.50 Å, while one other O atom moves 1.8 Å towards the site. Stiff modes rule the phonons' mean energy, and far softer ones the atoms' motion, so that Huang–Rhys factor can't be trusted. In our tests in GaN, this method's emission peaks were 0.15 to 0.9 eV too low.", "These further numbers aren't settled. A state at a charge of +1 isn't counted, since this method can't put a further, loosely held hole on the same footing as the trapped first one. If it is counted, then by r²SCAN's own states, at +4, +3, +2, +1, 0, −1 and −2, without the trapped one, (+3/0) lies 1.17 eV above the valence-band top, and the metastable (+2/+1) lies 1.18 eV above the valence-band top.", "With the Fermi level at the valence-band top, the formation energy is 6.20 eV at a charge of −1. By these runs that charge is never stable.", "O₂ is taken as no richer than at 1000 K and 1 bar, and all else is at 0 K. With the Fermi level less than 0.01 eV above the valence-band top, or less than 0.35 eV below the conduction-band bottom, its energy is below zero, so it would form until it had pushed the Fermi level back."], "on_the_method": {"known_error": "This sort of defect wasn't checked systematically, but donors' levels deeper than 0.1 eV were 0.4 eV from measured ones on average, and anion vacancies' 0.6 eV; formation energies were 0.5 eV off for Schottky and Frenkel pairs, nearly all in halides, and a like calculation of neutral oxygen vacancies was 0.8 eV off."}}, "run_times": {"this_property": ["Our DFT code, r²SCAN single point (12 atoms, 4×4×4 k-mesh): 4 s on 4 vCPUs (AMD EPYC 9R45).", "Our DFT code, HSE06 single point with band energies (12 atoms, 4×4×4 k-mesh, bands at 1 k-point): 28 s on 16 vCPUs (AMD EPYC).", "Our DFT code, r²SCAN single point with band energies (12 atoms, 5×5×5 k-mesh, bands at 4 k-points): 8 s on 4 vCPUs (AMD EPYC).", "Our DFT code, r²SCAN DFPT Γ-point phonons, permittivity and Born charges with their ground state (12 atoms, 5×5×5 k-mesh, further k-points of its own for the field's response): 1.8 min on 4 vCPUs (Intel Xeon Platinum 8488C).", "pydefect, finite-size charge corrections, 63 runs: 2 to 3 s each on 4 vCPUs, summing to 2.3 min.", "Its runs, timed or not, include those on the perfect crystal, and any on an element, but not those behind its hull of competing phases."]}}